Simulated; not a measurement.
{"formula": "SrAg2Ga2", "space_group": "P4/nmm", "property": "orbital make-up of the electronic states", "method": {"name": "r²SCAN, with Löwdin's projections of the states", "program": "our DFT code", "known_error": "In our tests on 61 crystals, our DFT code and VASP agreed within 0.05 eV on a centre and 1 point on a share nine times in ten, but another choice of orbitals often changes a share by 10 to 60% of itself, and typically moves a centre by 0.1 eV, or by 0.3 for an early metal's d and 0.7 for a metal's p."}, "notes": ["Our DFT code projects the states on free atoms' orbitals, made orthogonal by Löwdin's method, and our own script averages over energy, so counts and shares are approximate.", "A shell's centre is the mean energy of the middle 80% of its filled states, over all its element's atoms, and its marks are the means around their 10% and 90% points. Its count includes its share of the bonds, so a formally empty shell has one too.", "Energies are from the Fermi level, and states are counted down to −12 eV, or −17 for Ga 4s and Ga 4p. A shell may have gaps between its marks, so its centre is a mean and needn't be a level. Weight in a distant band can pull a mark far out, and the centre too.", "Densities of states are of both spins, and are converged to about 5%, except beside narrow peaks and in dips. Those at the Fermi level are averaged over about 0.1 eV, so beside a steep edge they take in its tail.", "The rest of the states lies in shells that aren't named, such as most elements' outer s, or in no orbital, as between the atoms. Most metals' empty p shells aren't projected on, so their neighbours' counts and shares take in part of that weight.", "The empty d shell of Sr is projected on for the shares, and not for the counts.", "The d shell of Sr is wide enough to take in part of the neighbours' states, so its weight at the Fermi level can be too high."], "caution": "The crystal's structure or ground state is in some doubt; see the notes after the results.", "values": {"filled_shells": {"Ag 4d": {"electrons_per_atom": 9.7, "centre_eV": -5.25, "lower_mark_eV": -6.0, "upper_mark_eV": -4.4}, "Ga 4s": {"electrons_per_atom": 1.5, "centre_eV": -6.16, "lower_mark_eV": -8.3, "upper_mark_eV": -1.7}, "Ga 4p": {"electrons_per_atom": 2.6, "centre_eV": -2.34, "lower_mark_eV": -6.0, "upper_mark_eV": -0.3}}, "states_at_the_fermi_level_per_eV_per_atom": 0.46, "mean_states_per_eV_per_atom_in_ranges_from_the_fermi_level": {"−1.5 to 0 eV": 0.44, "−0.3 to 0 eV": 0.51, "0 to 0.3 eV": 0.44, "0 to 1.5 eV": 0.39}, "shares_at_the_fermi_level_percent": {"Ga 4p": 57, "Sr 4d": 24, "Ag 4d": 6, "Ga 4s": 4, "the rest": 8}, "states_at_the_fermi_level_per_eV_per_atom_of_its_element": {"Sr 4d": 0.55, "Ag 4d": 0.075, "Ga 4s": 0.052, "Ga 4p": 0.66}}, "structure": {"origin_choice": 2, "cell": {"a": 4.49, "c": 10.832}, "sites": [["Sr", "2c", 0.25, 0.25, 0.251], ["Ag", "2a", 0.75, 0.25, 0], ["Ag", "2c", 0.25, 0.25, 0.6322], ["Ga", "2b", 0.75, 0.25, 0.5], ["Ga", "2c", 0.25, 0.25, 0.8738]], "relaxed_in": "r²SCAN", "starting_structure": "a calculated one from the Alexandria database"}, "ground_state": {"method": "r²SCAN", "program": "our DFT code", "energy_above_hull_meV_per_atom": 52, "magnetic_order": "none"}, "notes_on_the_results": {"notes": ["Within 1.5 eV of the Fermi level the density of states, per eV and atom and averaged over about 0.1 eV, is highest (0.55) at −0.30 eV. Within 1.5 eV of the Fermi level it is lowest (0.32) at the upper end of that range.", "The remaining notes are on the crystal's structure and ground state.", "Another structure of this formula, one from OQMD in space group I4/mmm, lies 29 meV per atom below the crystal."]}, "run_times": {"this_property": ["Our DFT code, r²SCAN single point with density of states, 2 runs (10 atoms, 256 k-points, 1,350-point k-mesh for the density of states): 12 to 30 s each on 16 vCPUs.", "Of these, the runs added for the analysis of the shells (methods run: r²SCAN) used 3.2 vCPU-minutes.", "Of these, the runs added for the analysis of the Fermi level (methods run: r²SCAN) used 8.0 vCPU-minutes.", "A calculation may also rest on runs that weren't added for it."]}}